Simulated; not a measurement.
{"formula": "Ca2LaNi2", "space_group": "C2/c", "property": "electric field gradients and quadrupole couplings", "method": {"name": "r²SCAN", "program": "our DFT code", "known_error": "In our tests on 74 crystals, 83 quadrupole couplings of various elements lay typically 10% from the measured ones, and within 25% four times in five, though small ones can be far off."}, "notes": ["The gradients are for atoms at rest. Vzz is the tensor's principal value of largest size. A coupling is the size of eQVzz/h, for the isotope's tabulated quadrupole moment Q (Stone, IAEA, INDC(NDS)-0833, 2021).", "The gradient at Ni is less sure than the known error says. In our repeats of gradients over 0.3 × 10²¹ V/m² that passed our other checks, our DFT code's and VASP's sizes differed by over a quarter at 17 of 48 sites of Ni and 12 of 44 of Ir, against 4% of all others."], "caution": "Some of these results are doubtful; see the notes after them.", "structure": {"cell": {"a": 13.425, "b": 5.93, "c": 7.264, "beta": 116.82}, "sites": [["Ca", "8f", 0.2001, 0.0849, 0.2868], ["La", "4e", 0, 0.6396, 0.25], ["Ni", "8f", 0.0366, 0.1509, 0.4341]], "relaxed_in": "r²SCAN", "starting_structure": "a calculated one from the Alexandria database"}, "values": {"sites": {"Ca": {"Vzz_1e21_V_per_m2": -3.17, "asymmetry": 0.78, "isotope": "43Ca", "quadrupole_coupling_size_MHz": 3.12, "highest_NQR_line_MHz": 0.625}, "La": {"Vzz_1e21_V_per_m2": -9.16, "asymmetry": 0.08, "Vzz_axis": "along b", "isotope": "139La", "quadrupole_coupling_size_MHz": 45.6, "highest_NQR_line_MHz": 9.77}, "Ni": {"Vzz_1e21_V_per_m2": 3.78, "asymmetry": 0.43, "isotope": "61Ni", "quadrupole_coupling_size_MHz": 14.8, "highest_NQR_line_MHz": 7.62}}}, "ground_state": {"method": "r²SCAN", "program": "our DFT code", "energy_above_hull_meV_per_atom": 88, "magnetic_order": "none"}, "notes_on_the_results": {"notes": ["At Ca and Ni, a coarser mesh of k-points may change the gradient by up to a quarter, or by 0.04 × 10²¹ V/m² where it is small."]}, "run_times": {"this_property": ["Our DFT code, r²SCAN single point with electric field gradients, 2 runs (10 atoms): 27 s (784 k-points) and 55 s (1,764 k-points) on 16 vCPUs (AMD EPYC)."]}}